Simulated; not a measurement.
{"material": "amorphous Hf₄₉Ti₂₃Zr₁₆Sc₁₂ oxide", "nominal_atomic_percent": {"Hf": 16.67, "O": 65.99, "Sc": 4.08, "Ti": 7.82, "Zr": 5.44}, "how_its_cells_were_made": "The learned potential PET-MAD-S 1.6 cooled 6 melts of about 102 atoms (starting temperature 4300 to 4500 K) at 95 to 290 K/ps, with its pressure corrected to DFT's, to 45% of their starting temperature, and then to 300 K in a few ps. VASP, in r²SCAN+rVV10 without spin, then relaxed each glass's atoms and volume at 0 K. Springs kept the hot anions from pairing. So fast a quench leaves more disorder than a real glass has, and the composition may really crystallise or unmix.", "cells": 6, "density": {"method": "The volume that VASP's r²SCAN+rVV10 gave after the learned potential's quench.", "known_error": "It was 4% from the measured density (root mean square) in 45 oxide glasses and dense films.", "g_per_cm3": 6.99}, "thermal_conductivity": {"method": "Calculated by the harmonic theory of Allen and Feldman, in r²SCAN+rVV10 without spin, by our plane-wave PAW DFT code. That relaxed each cell's atoms again at its volume, to 0.003 eV/Å, and found its force constants by perturbation theory, at 500 eV and Γ. They were interpolated to 4×4×4 wavevectors, with the long-ranged forces of the Born charges. A mode's diffusivity sums its couplings to the others by the heat flux, and we gave that sum's delta function a Gaussian's standard deviation of 1.1 to 1.2 meV, which is four spacings of the lower half of the modes. The modes have Bose–Einstein statistics, and the structure is frozen at every temperature. Anharmonicity, the long free paths of sound waves, any electrons' heat and a film's interfaces are left out.", "known_error": "It usually reads low, and it failed its check on films. For about 55 bulk oxide glasses at room temperature, it gave a median 0.8 of the measured value, and 0.65 to 1.1 for eight in ten. About a quarter of those were measured as diffusivities, which we multiplied by our own heat capacities. For 19 oxide and nitride films the median was 0.8 too, but that range was 0.5 to 1.6, and it predicted the changes between one laboratory's films no better than assuming none. In–Zn and In–Ga–Zn oxides read 0.45 to 0.75, and no oxide of Hf or Zr could be checked. Other temperatures are nearly unchecked, and the cold values can be much lower still, as Si₃N₄'s was at 100 K.", "numerical_tests": "In tests on three to fourteen oxide cells each, other k-points, a higher cutoff or HSE06 moved the value at 300 K by under 2%. Twice the atoms moved Al₂O₃'s by 2%, and SiO₂'s by −1 ± 8%. VASP's force constants, with our own sum, agreed within 3% in two cells.", "cautions": ["Some of these results are doubtful; see the notes after them."], "at_300_k_w_per_m_k": 0.896, "its_standard_error_over_the_cells": 0.009, "by_cell_at_300_k_w_per_m_k": {"1": 0.895, "2": 0.872, "3": 0.87, "4": 0.913, "5": 0.929, "6": 0.895}, "thermal_diffusivity_at_300_k_mm2_per_s": 0.35, "by_temperature_w_per_m_k": {"100 K": 0.41, "150 K": 0.589, "200 K": 0.725, "250 K": 0.824, "300 K": 0.896, "400 K": 0.985, "500 K": 1.04, "600 K": 1.07}, "notes_on_the_results": {"cautions": ["In cell 6, some interpolated modes away from Γ are imaginary, and are left out."]}}, "minimum_thermal_conductivity": {"method": "Cahill and Pohl's formula, for comparison, with the speeds of sound from Voigt's averages of VASP's r²SCAN+rVV10 elastic constants. For those a learned potential proposed how the ions follow a strain.", "known_error": "For about 75 oxides and nitrides, the value at 300 K was a median 1.0 times the measured one, and 0.7 to 1.6 for eight in ten. Such cells' Young's moduli average about a fifth under the measured ones, so the speeds are probably a tenth low.", "longitudinal_and_transverse_speeds_km_per_s": [5.25, 2.75], "at_300_k_w_per_m_k": 1.0, "at_high_temperature_w_per_m_k": 1.1}, "thermodynamics": {"method": "Our harmonic sums over the same r²SCAN+rVV10 modes of our DFT code, at constant volume.", "known_error": "They weren't checked against measurements. They leave out anharmonicity, expansion, the glass transition and the configurational entropy.", "heat_capacity_j_per_g_k": {"100 K": 0.143, "150 K": 0.222, "200 K": 0.285, "250 K": 0.332, "300 K": 0.367, "400 K": 0.411, "500 K": 0.435, "600 K": 0.45}, "vibrational_entropy_at_300_k_j_per_k_and_mole_of_atoms": 19.0, "zero_point_energy_mev_per_atom": 69.7}, "vibrations": {"method": "Our sums over the same harmonic r²SCAN+rVV10 modes and Allen–Feldman diffusivities of our DFT code, with the cells pooled. A participation ratio is 1 where all atoms share a mode's energy equally.", "known_error": "They weren't checked against measurements. In four cells of various glasses, VASP's wavenumbers agreed within about 5 cm⁻¹ (root mean square). So small a cell describes the lowest band poorly, and overstates a localised mode's participation ratio.", "columns": ["per cent of the modes", "their mean diffusivity in mm²/s", "per cent of the conductivity at 300 K", "their mean participation ratio at Γ", "per cent of the infrared intensity at Γ, by the Born charges of every cell"], "by_wavenumber_per_cm": {"0 to 50": [1.5, 0.923, 5.2, 0.15, 0.1], "50 to 100": [6.6, 0.504, 12.6, 0.21, 0.7], "100 to 150": [8.7, 0.386, 12.4, 0.25, 1.4], "150 to 200": [8.2, 0.362, 10.7, 0.34, 3.5], "200 to 250": [8.3, 0.328, 9.5, 0.39, 5.6], "250 to 300": [7.7, 0.319, 8.2, 0.4, 10.2], "300 to 350": [8.1, 0.319, 8.1, 0.4, 13.6], "350 to 400": [7.6, 0.308, 6.9, 0.4, 13.0], "400 to 450": [7.5, 0.31, 6.3, 0.38, 12.2], "450 to 500": [7.3, 0.298, 5.5, 0.36, 11.6], "500 to 550": [6.7, 0.284, 4.4, 0.34, 8.9], "550 to 600": [5.7, 0.276, 3.3, 0.29, 6.3], "600 to 650": [4.2, 0.288, 2.3, 0.29, 4.4], "650 to 700": [3.1, 0.305, 1.6, 0.3, 2.5], "700 to 750": [3.3, 0.297, 1.5, 0.26, 2.0], "750 to 800": [2.9, 0.264, 1.0, 0.21, 1.6], "800 to 850": [1.8, 0.167, 0.4, 0.12, 1.5], "850 to 900": [0.7, 0.13, 0.1, 0.06, 0.8]}}, "dielectric_response": {"method": "Perturbation theory in r²SCAN+rVV10 by our DFT code, on a shifted 2×2×2 mesh, with the ions' part from the harmonic modes at Γ. One soft mode can dominate that part in a cell, so these are medians over every cell.", "known_error": "These weren't themselves checked against measurements. In 356 oxide cells both constants were a median 2% above those of a method in VASP, whose static constant erred by about 25% against measured oxides. That one was 1.6 to 1.8 times too high for five of nine films with much La or Zr, and only 0.4 to 0.6 of the four highest measured constants, those of Nb₂O₅, SrTa₂O₆, LaLuO₃ and a bismuth borate.", "electronic_dielectric_constant": 4.65, "static_dielectric_constant": 23.3, "mean_born_charges_e": {"Hf": 5.1, "O": -2.52, "Sc": 3.94, "Ti": 4.78, "Zr": 5.19}}, "notes_on_the_results": {"remarks": ["1 of the 6 melts showed Bragg peaks at first, and ended amorphous only when cooled again, faster."]}, "run_times": ["r²SCAN+rVV10 relaxation, perturbation theory with a field and Allen–Feldman sums in our DFT code, 6 runs (100 to 103 atoms): 596 to 858 s each on 16 vCPUs (AMD EPYC)."]}